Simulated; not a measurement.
{"formula": "Cs2OsI2Cl4", "space_group": "I4/mmm", "property": "orbital make-up of the electronic states", "method": {"name": "r²SCAN+rVV10, with Löwdin's projections of the states", "program": "our DFT code", "known_error": "In our tests on 61 crystals, our DFT code and VASP agreed within 0.05 eV on a centre and 1 point on a share nine times in ten, but another choice of orbitals often changes a share by 10 to 60% of itself, and typically moves a centre by 0.1 eV, or by 0.3 for an early metal's d and 0.7 for a metal's p."}, "notes": ["Our DFT code projects the states on free atoms' orbitals, made orthogonal by Löwdin's method, and our own script averages over energy, so counts and shares are approximate.", "The values leave out spin–orbit coupling.", "The remaining notes are on the crystal's structure and ground state.", "Without a U, the gap in r²SCAN+rVV10 of a compound with moments on an open d shell can be several times too narrow.", "The magnetic orders were compared without spin–orbit coupling, which is strong on Os, and can change which is lowest.", "r²SCAN+rVV10 can choose the wrong magnetic order, or give one to a crystal that really has none."], "caution": "The crystal's structure or ground state is in some doubt; see the notes after the results.", "values": {"filled_shells": null, "shares_of_the_band_edges_percent": null}, "structure": {"cell": {"a": 7.795, "c": 9.714}, "sites": [["Cs", "4d", 0, 0.5, 0.25], ["Os", "2a", 0, 0, 0], ["I", "4e", 0, 0, 0.2785], ["Cl", "8h", 0.2126, 0.2126, 0]], "relaxed_in": "r²SCAN+rVV10", "starting_structure": "a calculated one from the Alexandria database"}, "ground_state": {"method": "r²SCAN+rVV10", "program": "our DFT code", "energy_above_hull_meV_per_atom": 28, "magnetic_order": "antiferromagnetic", "kind_of_order_is_decided_in_this_method": false}, "notes_on_the_results": {"notes": ["A run for this analysis departs from the ground state's: the bands overlap by at least 0.12 eV where they had a gap of 0.27, though this report still divides filled states from empty ones at the valence-band top. So one of the two isn't converged, or they are in different states. For that reason its figures, which follow, don't count as the crystal's values. Filled states per atom, of the shells that this analysis covers, with their centre, and in brackets their mean energies around the 10% and the 90% mark: Cs 5p, 6.0 electrons at −7.97 eV (−8.08 to −7.72); Os 5d, 6.6 electrons at −3.17 eV (−5.64 to −0.18); I 5p, 5.4 electrons at −2.09 eV (−4.42 to −1.07); Cl 3p, 5.5 electrons at −3.63 eV (−5.62 to −1.75). Energies are from the valence-band top, and states are counted down to −12 eV, or −17 for Cs 5p, I 5p and Cl 3p. A shell may have gaps between its marks, and a little weight in a distant band can pull either one far out.", "A run for this analysis departs from the ground state's: the bands overlap by at least 0.12 eV where they had a gap of 0.27, though this report still divides filled states from empty ones at the valence-band top. So one of the two isn't converged, or they are in different states. For that reason its figures, which follow, don't count as the crystal's values. States within 0.3 eV of the valence-band top: 64% Os 5d, 18% I 5p, 15% Cl 3p and 3% in other orbitals. The highest filled state itself is 60% Os 5d, 23% I 5p and 15% Cl 3p. States within 0.3 eV of the conduction-band bottom: 64% Os 5d, 18% I 5p and 16% Cl 3p. The lowest empty state itself is 67% Os 5d, 15% I 5p, 14% Cl 3p and 3% in other orbitals. The analysis covers only Os 5d, I 5p and Cl 3p, so any other shell, such as the s of Cs and Os, counts among the other orbitals, however large its part.", "The remaining notes are on the crystal's structure and ground state.", "The magnetic order is undecided, since the lowest states are too close to rank with confidence. The spins lie 7.3 Å or more apart and hardly couple, so they would be paramagnetic at all but the lowest temperatures.", "A distortion to a lower symmetry strains the crystal by up to 0.3%, which is averaged out in the structure that is given.", "By the formula's charges, its Os has four 5d electrons, and in an octahedron spin–orbit coupling usually leaves such an ion with no moment (J = 0). So the real crystal may well have no moments on Os, and no order of them. In our tests K₂OsBr₆ and Ba₂YIrO₆ kept their moments even with the coupling, though both are really non-magnetic (Warzanowski et al., doi:10.1103/PhysRevB.108.125120, 2023; and Hammerath et al., arXiv:1707.06027, 2017)."]}, "run_times": {"this_property": ["Our DFT code, r²SCAN+rVV10 single point with density of states, 2 runs (18 atoms, 320-point k-mesh for the density of states, spin-polarised): 2.2 min (144 k-points) and 2.3 min (48 k-points) on 16 vCPUs (Intel Xeon)."]}}